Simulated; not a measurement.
{"material": "amorphous C₇₄H₂₆ at 2.023 g/cm³", "nominal_atomic_percent": {"C": 74.0, "H": 26.0}, "how_its_cells_were_made": "Learned potentials (NEPs) cooled 6 melts of about 123 atoms (starting temperature 4000 K) at 35 to 140 K/ps, at the stated density. Of several coolings of each, the amorphous one of lowest energy was annealed by the learned potential PET-MAD. The amorphous ones were 5 from NEP89. VASP, in r²SCAN+rVV10 without spin, then relaxed each glass's atoms at 0 K. Springs hindered gas molecules from forming while it was hot. The density is an input. So fast a quench leaves far more dangling bonds than a real film has, and the composition may really crystallise or unmix.", "remarks": ["Some of these results are doubtful; see the notes after them."], "cells": 5, "density": {"method": "It's an input.", "g_per_cm3": 2.02}, "pressure": {"method": "The static pressure at that density, in r²SCAN+rVV10 by our DFT code.", "known_error": "It was within 1.5 GPa of VASP's in 19 films. It depends on the quench, and isn't a prediction of a deposited film's stress.", "gpa": 4.9}, "thermal_conductivity": {"method": "Calculated by the harmonic theory of Allen and Feldman, in r²SCAN+rVV10 without spin, by our plane-wave PAW DFT code. That relaxed each cell's atoms again at its volume, to 0.003 eV/Å, and found its force constants by perturbation theory, at 500 eV and the k-point (¼, ¼, ¼). They were interpolated to 4×4×4 wavevectors. The long-ranged forces of the Born charges are left out in every cell, where the filled and empty levels at that k-point, which may be a defect's, lie within 0.5 eV, and the levels there are smeared by 0.05 eV. A mode's diffusivity sums its couplings to the others by the heat flux, and we gave that sum's delta function a Gaussian's standard deviation of 2.6 meV, which is four spacings of the lower half of the modes. The modes have Bose–Einstein statistics, and the structure is frozen at every temperature. Anharmonicity, the long free paths of sound waves, any electrons' heat and a film's interfaces are left out.", "known_error": "It failed its check, and can read far too low. For 17 films of silicon nitride, silicon and carbon at room temperature, it gave a median 0.7 of the measured value, and 0.4 to 1.0 for eight in ten. It told them apart no better than one constant does. Hydrogenated silicon came out at a third of the measured value, and a bulk diamond-like carbon at under a tenth. Three carbon films read 0.8 to 1.5 at room temperature, and 0.4 to 0.9 at 100 K.", "numerical_tests": "In tests on ten networks' cells, more k-points moved the value at 300 K by 1% or less, and the Born charges' forces by up to 3%. Twice the atoms raised silicon's by 11%. VASP's force constants, with our own sum, agreed within about 1% in one cell.", "cautions": ["Some of these results are doubtful; see the notes after them."], "at_300_k_w_per_m_k": 1.29, "its_standard_error_over_the_cells": 0.06, "by_cell_at_300_k_w_per_m_k": {"1": 1.22, "2": 1.11, "3": 1.45, "4": 1.28, "5": 1.41}, "thermal_diffusivity_at_300_k_mm2_per_s": 0.726, "by_temperature_w_per_m_k": {"100 K": 0.379, "150 K": 0.643, "200 K": 0.891, "250 K": 1.11, "300 K": 1.29, "400 K": 1.58, "500 K": 1.77, "600 K": 1.9}, "notes_on_the_results": {"cautions": ["In cell 5, halving or doubling the Gaussian changes the value at 100 K by 14%."]}}, "minimum_thermal_conductivity": {"method": "Cahill and Pohl's formula, for comparison, with the speeds of sound from Voigt's averages of VASP's r²SCAN+rVV10 elastic constants. For those a learned potential proposed how the ions follow a strain.", "known_error": "For 17 films, the value at 300 K was a median 0.75 of the measured one, and 0.55 to 1.5 for eight in ten. It told them apart no better than one constant does.", "longitudinal_and_transverse_speeds_km_per_s": [10.3, 5.75], "at_300_k_w_per_m_k": 1.8, "at_high_temperature_w_per_m_k": 3.2}, "thermodynamics": {"method": "Our harmonic sums over the same r²SCAN+rVV10 modes of our DFT code, at constant volume.", "known_error": "They weren't checked against measurements. They leave out anharmonicity, expansion, the glass transition and the configurational entropy.", "heat_capacity_j_per_g_k": {"100 K": 0.181, "150 K": 0.344, "200 K": 0.521, "250 K": 0.703, "300 K": 0.881, "400 K": 1.21, "500 K": 1.48, "600 K": 1.69}, "vibrational_entropy_at_300_k_j_per_k_and_mole_of_atoms": 5.46, "zero_point_energy_mev_per_atom": 203.0}, "vibrations": {"method": "Our sums over the same harmonic r²SCAN+rVV10 modes and Allen–Feldman diffusivities of our DFT code, with the cells pooled. A participation ratio is 1 where all atoms share a mode's energy equally.", "known_error": "They weren't checked against measurements. In four cells of various glasses, VASP's wavenumbers agreed within about 5 cm⁻¹ (root mean square). So small a cell describes the lowest band poorly, and overstates a localised mode's participation ratio.", "columns": ["per cent of the modes", "their mean diffusivity in mm²/s", "per cent of the conductivity at 300 K", "their mean participation ratio at Γ"], "by_wavenumber_per_cm": {"0 to 200": [4.6, 1.168, 22.2, 0.32], "200 to 400": [10.2, 0.861, 31.5, 0.39], "400 to 600": [11.8, 0.738, 23.4, 0.43], "600 to 800": [13.3, 0.6, 14.6, 0.4], "800 to 1000": [11.8, 0.405, 5.4, 0.29], "1000 to 1200": [10.3, 0.305, 2.0, 0.28], "1200 to 1400": [15.0, 0.139, 0.7, 0.21], "1400 to 1600": [11.0, 0.08, 0.2, 0.15], "1600 to 1800": [3.1, 0.035, 0.0, 0.06], "1800 to 2000": [0.1, 0.0, 0.0, 0.02], "2000 to 2200": [0.1, 0.0, 0.0, 0.02], "2200 to 2400": [0.1, 0.0, 0.0, 0.02], "2800 to 3000": [1.1, 0.001, 0.0, 0.01], "3000 to 3200": [5.3, 0.002, 0.0, 0.01], "3200 to 3400": [2.2, 0.001, 0.0, 0.01], "3400 to 3600": [0.1, 0.0, 0.0, 0.01]}}, "notes_on_the_results": {"remarks": ["1 of the 6 melts ended with crystallites or stacked layers, and is left out."]}, "run_times": ["r²SCAN+rVV10 relaxation, perturbation theory and Allen–Feldman sums in our DFT code, 5 runs (123 atoms): 292 to 520 s each on 16 vCPUs (AMD EPYC)."]}